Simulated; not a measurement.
{"formula": "NbCo2", "space_group": "P6_3/mmc", "property": "plasma frequency and Fermi velocity", "method": {"name": "r²SCAN", "program": "The DFT code and BoltzTraP2 26.3.1", "known_error": "In our tests on 28 metals, its plasma frequencies missed the measured ones by 13% in the median and were mostly too high, most of all in the magnets Fe and FeSn, at 1.7 and 2.6 times the measured."}, "notes": ["BoltzTraP2 interpolated the bands from 1680 irreducible k-points. The sums over the Fermi surface are at 300 K, without spin–orbit coupling. The plasma frequency is Drude's, unscreened. All electrons are taken to have one mean free path λ, which isn't calculated. Correlations that make electrons heavier are left out.", "These are the figures of the magnetic order that is given, and can change much with that order.", "The remaining notes are on the crystal's structure and ground state.", "r²SCAN puts the magnetic metals Cr, Fe and Co too low in energy beside many of their compounds, so one that has been made can seem unstable, most of all where that element is among its competing phases.", "r²SCAN can give a metal moments that are too large, or that the real one lacks, and can choose the wrong order."], "structure": {"cell": {"a": 4.792, "c": 7.901}, "sites": [["Nb", "4f", "1/3", "2/3", 0.0598], ["Co", "2a", 0, 0, 0], ["Co", "6h", 0.8309, 0.6618, 0.25]], "relaxed_in": "r²SCAN", "starting_structure": "a calculated one from the Materials Project"}, "values": {"plasma_frequency_eV": 2.8, "rms_fermi_velocity_1e5_m_per_s": 1.77, "resistivity_times_mean_free_path_1e-16_ohm_m2": 12.8, "lowest_plasma_frequency_eV": 2.75, "highest_plasma_frequency_eV": 2.83, "resistivity_times_mean_free_path_along_best_axis_1e-16_ohm_m2": 12.2, "resistivity_times_mean_free_path_along_worst_axis_1e-16_ohm_m2": 13.0, "spin_polarisation_of_current_percent": 1}, "ground_state": {"method": "r²SCAN", "program": "dft", "energy_above_hull_meV_per_atom": 17, "magnetic_order": "ferromagnetic"}, "notes_on_the_results": {"notes": ["The plasma frequency is 2.83 eV in the ab plane and 2.75 along c, with a root mean square of 2.80.", "The resistivity times λ is 13.0 × 10⁻¹⁶ Ω m² in the ab plane and 12.2 along c, with a harmonic mean of 12.8.", "The mean plasma frequency is 2.00 eV for the majority spin and 1.97 eV for the minority spin, which add in squares. In these sums the two spins have 0.31 and 0.95 states per eV and atom, with root-mean-square velocities of 2.55 and 1.43 × 10⁵ m/s. With one relaxation time, the current's spin polarisation is 1%, in favour of the majority spin."]}, "run_times": {"this_property": ["r²SCAN single point with band energies, 14 runs (12 atoms, 847 k-points, spin-polarised): from 37 s (bands at 120 k-points) to 1.8 min (bands at 320 k-points) on 16 vCPUs, summing to 19 min.", "BoltzTraP2, band interpolation and Boltzmann transport, 5 runs (12 atoms, 27 bands): from 7 s (56 irreducible k-points) to 43 s (1,680 irreducible k-points) on 4 vCPUs (AMD EPYC), summing to 83 s.", "Together these used 5.2 vCPU-hours."]}}